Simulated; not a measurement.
{"formula": "Ti8TaNb2", "space_group": "C2/m", "property": "electric field gradients and quadrupole couplings", "method": {"name": "r²SCAN", "program": "dft", "known_error": "In our tests on 74 crystals, none a known magnet or with a U, 83 quadrupole couplings lay typically 10% from the measured ones, but small ones can be far off, and in four salts with nearly degenerate d orbitals Fe's Mössbauer splittings were mostly 1.6 to 3 times too large."}, "notes": ["The gradients are for atoms at rest. Vzz is the tensor's principal value of largest size. A coupling is the size of eQVzz/h, for the isotope's tabulated quadrupole moment Q (Stone, IAEA, INDC(NDS)-0833, 2021). A site's number counts its element's sites in the structure's order.", "Spin–orbit coupling is left out, which can move the gradients at and beside Ta. In our tests it moved some heavy elements' by next to nothing, and Bi's in Bi₂Se₃ by over half.", "The gradients are those of the magnetic state, whose order, uneven filling of the orbitals or slight distortion can give a site a gradient or an asymmetry that the structure's symmetry forbids. Where it makes a site's atoms differ, the largest is given. An NQR line leaves out the hyperfine field of that order, which would split it.", "The remaining notes are on the crystal's structure and ground state.", "r²SCAN can give a metal moments that are too large, or that the real one lacks, and can choose the wrong order."], "caution": "Some of these results are doubtful; see the notes after them.", "values": {"sites": {"Ti1": {"Vzz_1e21_V_per_m2": 0.24, "asymmetry": 0.3, "isotope": "49Ti", "quadrupole_coupling_size_MHz": 1.44, "highest_NQR_line_MHz": 0.306}, "Ti2": {"Vzz_1e21_V_per_m2": 1.68, "asymmetry": 0.27, "isotope": "49Ti", "quadrupole_coupling_size_MHz": 10.0, "highest_NQR_line_MHz": 2.13}, "Ti3": {"Vzz_1e21_V_per_m2": -2.08, "asymmetry": 0.93, "isotope": "49Ti", "quadrupole_coupling_size_MHz": 12.4, "highest_NQR_line_MHz": 2.42}, "Ti4": {"Vzz_1e21_V_per_m2": 1.35, "asymmetry": 0.56, "isotope": "49Ti", "quadrupole_coupling_size_MHz": 8.05, "highest_NQR_line_MHz": 1.67}, "Ta": {"Vzz_1e21_V_per_m2": -13.0, "asymmetry": 0.83, "isotope": "181Ta", "quadrupole_coupling_size_MHz": 1000, "highest_NQR_line_MHz": 199}, "Nb": {"Vzz_1e21_V_per_m2": -5.5, "asymmetry": 0.55, "Vzz_axis": "towards a neighbouring Ti", "isotope": "93Nb", "quadrupole_coupling_size_MHz": 42.6, "highest_NQR_line_MHz": 6.92}}}, "structure": {"cell": {"a": 13.869, "b": 4.59, "c": 6.911, "beta": 118.59}, "sites": [["Ti", "4i", 0.099, 0, 0.4586], ["Ti", "4i", 0.1761, 0, 0.9098], ["Ti", "4i", 0.3508, 0, 0.8068], ["Ti", "4i", 0.4685, 0, 0.2649], ["Ta", "2a", 0, 0, 0], ["Nb", "4i", 0.2833, 0, 0.3549]], "relaxed_in": "r²SCAN", "starting_structure": "a calculated one from the Alexandria database"}, "ground_state": {"method": "r²SCAN", "program": "dft", "energy_above_hull_meV_per_atom": 77, "magnetic_order": "ferrimagnetic", "kind_of_order_is_decided_in_this_method": false}, "notes_on_the_results": {"notes": ["By Löwdin's projections, Nb's d orbitals hold 4.69 electrons, and dxy + dx²−y² − (dxz + dyz)/2 − dz² is +0.11, with z along the axis of Vzz. These counts move charge from anions to cations, so they compare only between sites with like neighbours, and to about 0.03 electron. A positive imbalance makes Vzz more positive, but uneven p orbitals, which aren't counted, often outweigh it.", "At Ti1, Ti2, Ti3, Ti4 and Ta, a coarser mesh of k-points may change the gradient by up to a quarter, or by 0.04 × 10²¹ V/m² where it is small.", "Where the asymmetry is near 1, Vzz's sign and axis say little.", "The remaining notes are on the crystal's structure and ground state.", "The magnetic order is undecided, since the lowest states are too close to rank with confidence."]}, "run_times": {"this_property": ["r²SCAN single point with electric field gradients, 2 runs (11 atoms, spin-polarised): 73 s (480 k-points) and 2.2 min (1,080 k-points) on 16 vCPUs (AMD EPYC).", "r²SCAN single point (11 atoms, 576 k-points, spin-polarised): 99 s on 16 vCPUs (AMD EPYC).", "Together these used 82 vCPU-minutes."]}}